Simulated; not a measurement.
{"formula": "Cr3PtN", "space_group": "P-4m2", "property": "altermagnetism and spin splitting", "method": {"name": "r²SCAN", "program": "dft", "known_error": "Its classing of a given order agreed with a second analysis for all 137 antiferromagnets in our tests, so it is as sure as the calculated order and structure."}, "notes": ["The values leave out spin–orbit coupling.", "The remaining notes are on the crystal's structure and ground state.", "A non-collinear magnetic order, of which none was calculated, may be lower.", "r²SCAN can give a metal moments that are too large, or that the real one lacks, and can choose the wrong order.", "r²SCAN puts the magnetic metals Cr, Fe and Co too low in energy beside many of their compounds, so this crystal's energy above the hull may be too high."], "values": {"is_altermagnet": false, "largest_spin_moment_within_a_sphere_μB": 2.47}, "structure": {"cell": {"a": 3.926, "c": 4.015}, "sites": [["Cr", "1a", 0, 0, 0], ["Cr", "2g", 0, 0.5, 0.473], ["Pt", "1b", 0.5, 0.5, 0], ["N", "1d", 0, 0, 0.5]], "relaxed_in": "r²SCAN", "starting_structure": "a calculated one from the Materials Project"}, "ground_state": {"method": "r²SCAN", "program": "dft", "energy_above_hull_meV_per_atom": 18, "magnetic_order": "antiferromagnetic"}, "notes_on_the_results": {"notes": ["In the calculated order, spins are opposed in all of the Cr1–Cr2 pairs at 2.73 Å and in all of the Cr2–Cr2 pairs at 2.78 Å. An element's sites are numbered as they come in the structure. The real crystal's pattern can be another.", "It isn't an altermagnet, since a translation takes one spin's atoms to the other's, which makes the two spins' bands the same at every k-point. None of the orders that were searched is one.", "The remaining notes are on the crystal's structure and ground state.", "The crystal's relaxation began in space group Pm-3m with 5 atoms in the primitive cell, and didn't keep that symmetry."]}}